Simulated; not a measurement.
{"formula": "Bi2Te3", "space_group": "R-3c", "property": "relaxed structure and formation energy", "method": {"name": "r²SCAN+rVV10", "program": "dft"}, "notes": ["A learned potential took the relaxation's first steps, and DFT finished it. No distortion of lower symmetry was looked for, except any that an order of spins or orbitals brings, so the crystal may be unstable against one.", "The values with spin–orbit coupling rest on a further run, with no atom moved. All the others leave it out. In our tests on four compounds of Pb, formation energies lay 0.12 eV per atom below measured enthalpies on average without the coupling, and 0.03 below with it.", "The hull is built from a list of measured and predicted phases of these elements, in the same method. Most of those were relaxed by a learned potential and then loosely by DFT, which in a few left the potential's cell as it was.", "Without spin–orbit coupling, which lowers free atoms of Tl, Pb, Bi and Po, the cohesive energy is too high.", "The formation energy is relative to rhombohedral Bi and trigonal Te.", "Its two gaps alone don't show whether spin–orbit coupling has inverted the bands.", "Without spin–orbit coupling, the gap in r²SCAN+rVV10 of a compound of Pb, Bi or Po can be far wider than the real one, as it is in PbTe and Bi₂Te₃.", "With spin–orbit coupling a gap in r²SCAN+rVV10 is usually too narrow, unless the bands are inverted, so it needn't be nearer the real one than the gap without."], "caution": "Some of these results are doubtful; see the notes after them.", "values": {"formation_energy_eV_per_atom": -0.158, "energy_above_hull_meV_per_atom": 110, "cohesive_energy_eV_per_atom": 2.68, "band_gap_eV": 0.61, "gap_is_direct": false, "least_direct_gap_eV": 0.86, "density_g_per_cm3": 7.05, "volume_Å3_per_atom": 37.7, "magnetic_order": "none", "formation_energy_with_spin_orbit_eV_per_atom": -0.073, "band_gap_with_spin_orbit_eV": 0.24, "least_direct_gap_with_spin_orbit_eV": 0.31, "dimensions_of_bonding": 3, "is_polar": false, "nearest_neighbours_Å": {"Bi–Te": 3.12}, "neighbours": {"Bi": "6 Te (3 at 3.12 and 3 at 3.14 Å) [BiTe₆ octahedron, angles 82 to 99°]", "Te": "4 Bi (2 at 3.12 and 2 at 3.14 Å)"}, "lowest_mixture_of_other_formulas": [{"formula": "BiTe2", "space_group": "C2/m", "share_of_atoms": 0.514, "formation_energy_eV_per_atom": -0.176, "structure_is_by_analogy": true}, {"formula": "Bi8Te9", "space_group": "R-3m", "share_of_atoms": 0.486, "formation_energy_eV_per_atom": -0.239, "structure_is_from": "the Materials Project"}], "energy_above_that_mixture_meV_per_atom": 49}, "measured": ["Measured on Bi2Te3 (phase not stated): band gap 0.15 eV (approximate value).", "Measured on Bi2Te3 (tetradymite-type, R-3m): band gap 0.13 eV (300 K).", "Measured on Bi2Te3 (rhombohedral tetradymite, R-3m): band gap 0.15 eV (spectroscopy).", "Measured on Bi2Te3 (R-3m): cohesive energy 2.34 eV per atom (heats of formation).", "Measured on Bi2Te3 (rhombohedral, R-3m): density 7.7 g/cm³ (293 K).", "Measured on Bi2Te3 (hexagonal, R-3m): density 7.74 g/cm³ (298 K).", "Measured on Bi2Te3 (R-3m): formation enthalpy -77.4 kJ/mol (298 K).", "Measured on Bi2Te3 (rhombohedral, R-3m): formation enthalpy -18.7 kcal/mol (298 K).", "Measured on Bi2Te3 (R-3m): formation enthalpy -77.4 kJ/mol, or -0.16 eV/atom (298 K).", "Measured on Bi2Te3 (R-3m): smallest direct gap 0.18 eV.", "Measured on Bi2Te3 (R-3m): volume 33.95 Å³/atom (diffraction).", "Measured on Bi2Te3 (R-3m): volume 33.87 Å³/atom (diffraction)."], "structure": {"cell": {"a": 7.856, "c": 21.165}, "sites": [["Bi", "12c", 0, 0, 0.1538], ["Te", "18e", 0.3039, 0, 0.25]], "relaxed_in": "r²SCAN+rVV10", "before_relaxation": {"source": "a calculated one from the Alexandria database", "space_group": "R-3c", "cell": {"a": 7.998, "c": 21.187}, "sites": [["Bi", "12c", 0, 0, 0.1525], ["Te", "18e", 0.298, 0, 0.25]]}}, "notes_on_the_results": {"notes": ["With a gap as narrow as this crystal's, r²SCAN+rVV10 can put the wrong valley lowest, as it does in Ge.", "Through its 6 Te, Bi shares a face with 1 Bi, edges with 3 Bi, and corners with 9 Bi (Bi–Te–Bi 121 to 133°).", "The crystal lies 110 meV per atom above another structure of this formula, a measured one (COD 9012064) in space group R-3m. That structure has a formation energy of −0.268 eV per atom and 36.1 Å³ per atom, and is listed with 5 atoms in its primitive cell. On its own mesh of k-points, that structure's gap is 0.9 eV in r²SCAN+rVV10 (a full calculation, which looks between those k-points, may find it up to 1 eV narrower, or closed).", "No moments survive from a start with parallel spins.", "The band gap is indirect, from Γ to a point near k = (0, 0.32, 0.83). The least direct gap lies at a point near k = (0.14, 0.14, 0). Here k is in the reciprocal axes of the conventional cell."], "on_the_method": {"known_error": "On compounds with a large volume per atom in our tests, it missed measured formation enthalpies by 0.06 eV per atom and volumes by 1.7% on average. Its competing phases and elements may have used any of our builds. Put on one zero, their energies agreed within 0.13 meV per atom in nine of ten, but about one magnetic run in fifty ended in another state."}}, "run_times": {"relaxation_and_ground_state": ["The learned potential PET-MAD, first guess at the structure, which DFT may not use (10 atoms): 12 s on 4 vCPUs (Intel Xeon).", "r²SCAN+rVV10 single point, 2 runs (10 atoms): 11 s (3×3×3 k-mesh, spin-polarised) and 28 s (50 k-points) on 4 vCPUs.", "r²SCAN+rVV10 relaxation, 2 runs (10 atoms): 7 s (100 k-points, 2 steps) and 10 s (4×4×4 k-mesh, 5 steps) on 16 vCPUs (AMD EPYC).", "r²SCAN+rVV10 single point with band energies, 2 runs (10 atoms, 4×4×4 k-mesh): 9 s (bands at 45 k-points) and 11 s (bands at 61 k-points) on 16 vCPUs (AMD EPYC).", "r²SCAN+rVV10 single point with band energies, 3 runs (10 atoms, 4×4×4 k-mesh): from 13 s (bands at 11 k-points) to 21 s (bands at 27 k-points) on 4 vCPUs (AMD EPYC), summing to 50 s.", "r²SCAN+rVV10+SOC single point with band energies, 2 runs (10 atoms, 50 k-points): 14 s (with a search for the band edges over many further k-points) and 15 s (bands at 11 k-points) on 16 vCPUs (AMD EPYC).", "Together these used 24 vCPU-minutes."]}}